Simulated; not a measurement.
{"formula": "RhSbP", "space_group": "P2_1/c", "property": "self-trapping of a carrier as a small polaron", "of": {"carrier": "hole"}, "method": {"name": "r²SCAN supercell at one k-point, searched from several distortions in PBEsol, with the carrier's self-interaction avoided by taking its energy from an orbital of the distorted, neutral cell and its forces from a run with a twentieth of it, and corrected for the cell's size", "program": "VASP 6.6.1, with our DFT code for the permittivities, and pydefect 0.10.1 for the correction", "known_error": "In 34 cases in oxides and halides, of which only three were free holes, it agreed with measurement on whether a carrier traps itself."}, "notes": ["The values leave out spin–orbit coupling."], "caution": "Some of these results are doubtful; see the notes after them.", "structure": {"cell": {"a": 6.239, "b": 6.199, "c": 6.256, "beta": 113.52}, "sites": [["Rh", "4e", 0.2058, 0.0158, 0.2032], ["Sb", "4e", 0.3421, 0.6237, 0.1402], ["P", "4e", 0.1488, 0.1364, 0.8273]], "relaxed_in": "r²SCAN", "starting_structure": "a calculated one from the Alexandria database"}, "values": {"trapping_energy_eV": null}, "ground_state": {"method": "r²SCAN", "program": "our DFT code", "energy_above_hull_meV_per_atom": 0, "magnetic_order": "none"}, "notes_on_the_results": {"notes": ["The supercell has 72 atoms, and its images lie 11.5 Å apart. In that cell, at one mean-value k-point, away from Γ, VASP relaxed five starting distortions with PBEsol, in which none gave a state that counts as trapped, and then the likeliest of them with r²SCAN. In r²SCAN, at that k-point, the undistorted cell's highest filled orbital is 35% on Sb, 33% on P and 32% on Rh, counting only what lies within spheres about the atoms. The hole's level is the energy of the highest filled orbital of the distorted, neutral cell.", "Self-trapping energy: not settled, since from one starting structure its level reached the other band edge, which a semilocal gap puts too near, and the method can't follow it there.", "No starting structure that finished left the hole localised.", "The remaining notes are on the crystal's structure and ground state.", "Without spin–orbit coupling, a narrow gap in r²SCAN of a compound of Sb, Te, Hg or Tl can be too wide as well as too narrow."]}, "run_times": {"this_property": ["Our DFT code, r²SCAN single point (12 atoms, 48 k-points): 12 s on 4 vCPUs (AMD EPYC).", "Our DFT code, r²SCAN DFPT Γ-point phonons, permittivity and Born charges with their ground state (12 atoms, 180 k-points, 900-point k-mesh for the density and further k-points of its own for the field's response): 3.4 min on 16 vCPUs (AMD EPYC)."]}}